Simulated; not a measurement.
{"formula": "YMg11Pt", "space_group": "C2/m", "property": "relaxed structure and formation energy", "method": {"name": "r²SCAN", "program": "dft", "known_error": "On alloys and other crystals with few anions or none in our tests, it missed measured formation enthalpies by 0.05 eV per atom and volumes by 1.5% on average. Its competing phases and elements may have used any of our builds. Put on one zero, their energies agreed within 0.13 meV per atom in nine of ten, but about one magnetic run in fifty ended in another state."}, "notes": ["A learned potential took the relaxation's first steps, and DFT finished it. No distortion of lower symmetry was looked for, except any that an order of spins or orbitals brings, so the crystal may be unstable against one.", "The values with spin–orbit coupling rest on a further run, with no atom moved. All the others leave it out.", "The hull is built from a list of measured and predicted phases of these elements, in the same method. Most of those were relaxed by a learned potential and then loosely by DFT, which in a few left the potential's cell as it was.", "In our tests the cohesive energies of 22 transition metals missed by 0.4 eV per atom on average, and a compound carries its elements' errors in proportion.", "The states at the Fermi level are averaged over about 0.1 eV.", "A label such as Mg1 counts that element's sites, in the structure's order.", "The formation energy is relative to hcp Y (ferromagnetic in r²SCAN, unlike the real metal; the moments lower that metal by about 40 meV per Y atom), hcp Mg and fcc Pt.", "Our list of phases has no other structure of this formula, so none was compared."], "structure": {"cell": {"a": 5.677, "b": 14.228, "c": 7.571, "beta": 111.11}, "sites": [["Y", "2a", 0, 0, 0], ["Mg", "2c", 0, 0, 0.5], ["Mg", "4e", 0.25, 0.25, 0], ["Mg", "8j", 0.0962, 0.3983, 0.2184], ["Mg", "8j", 0.1949, 0.1666, 0.3603], ["Pt", "2d", 0, 0.5, 0.5]], "relaxed_in": "r²SCAN", "before_relaxation": {"source": "a guess, made by putting other elements into a known structure and scaling its cell", "space_group": "C2/m", "cell": {"a": 5.623, "b": 14.377, "c": 7.612, "beta": 110.46}, "sites": [["Y", "2a", 0, 0, 0], ["Mg", "2c", 0, 0, 0.5], ["Mg", "4e", 0.25, 0.25, 0], ["Mg", "8j", 0.0938, 0.3989, 0.2195], ["Mg", "8j", 0.1908, 0.1675, 0.3612], ["Pt", "2d", 0, 0.5, 0.5]]}}, "values": {"formation_energy_eV_per_atom": -0.201, "energy_above_hull_meV_per_atom": 36, "cohesive_energy_eV_per_atom": 2.4, "band_gap_eV": 0.0, "states_at_fermi_level_per_eV_per_atom": 0.49, "unenhanced_sommerfeld_coefficient_mJ_per_K2_per_mol_of_atoms": 1.16, "density_g_per_cm3": 3.21, "volume_Å3_per_atom": 21.94, "magnetic_order": "none", "formation_energy_with_spin_orbit_eV_per_atom": -0.196, "band_gap_with_spin_orbit_eV": 0.0, "states_at_fermi_level_with_spin_orbit_per_eV_per_atom": 0.49, "dimensions_of_bonding": 3, "is_polar": false, "nearest_neighbours_Å": {"Mg–Pt": 2.79, "Mg–Mg": 2.84, "Y–Mg": 3.48}, "neighbours": {"Y": "18 Mg at 3.48 to 3.83 Å and 2 Pt at 3.83 Å", "Mg1": "2 Pt at 2.84 Å, 8 Mg (4 at 2.89 and 4 at 2.97 Å) and 2 Y at 3.79 Å [icosahedron]", "Mg2": "10 Mg at 2.84 to 3.20 Å and 2 Y at 3.83 Å [icosahedron]", "Mg3": "1 Pt at 2.79 Å, 9 Mg at 2.89 to 3.45 Å and 2 Y at 3.50 and 3.58 Å [distorted icosahedron]", "Mg4": "1 Pt at 2.90 Å, 12 Mg at 2.97 to 3.70 Å and 1 Y at 3.48 Å", "Pt": "10 Mg (4 at 2.79, 2 at 2.84 and 4 at 2.90 Å) and 2 Y at 3.83 Å [icosahedron]"}, "lowest_mixture_of_other_formulas": [{"formula": "Mg", "share_of_atoms": 0.6}, {"formula": "Y5Mg16Pt5", "space_group": "Cmcm", "share_of_atoms": 0.4, "formation_energy_eV_per_atom": -0.591, "structure_is_by_analogy": true}], "energy_above_that_mixture_meV_per_atom": 36}, "notes_on_the_results": {"notes": ["No lower state came from starting with parallel or opposed spins."]}, "run_times": {"relaxation_and_ground_state": ["The learned potential PET-MAD, first guess at the structure, which DFT may not use (13 atoms): 14 s on 4 vCPUs (AMD EPYC).", "r²SCAN single point, 3 runs (13 atoms): from 18 s (36 k-points, spin-polarised) to 22 s (144 k-points, light settings) on 4 vCPUs (AMD EPYC), summing to 58 s.", "r²SCAN single point, 8 runs: from 9 s (13 atoms, 160 k-points, light settings) to 36 s (26 atoms, 72 k-points, spin-polarised, light settings) on 16 vCPUs (AMD EPYC), summing to 2.8 min.", "r²SCAN relaxation, 2 runs (13 atoms, 4 steps): 16 s (160 k-points) and 26 s (375 k-points) on 16 vCPUs (AMD EPYC).", "r²SCAN single point with band energies (13 atoms, 192 k-points, bands at 243 k-points): 16 s on 16 vCPUs (AMD EPYC).", "r²SCAN single point with density of states (13 atoms, 80 k-points, 640-point k-mesh for the density of states): 16 s on 16 vCPUs (AMD EPYC).", "r²SCAN+SOC single point with density of states (13 atoms, 80 k-points, 640-point k-mesh for the density of states): 45 s on 16 vCPUs (AMD EPYC).", "Together these used 81 vCPU-minutes."]}}